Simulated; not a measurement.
{"formula": "Cu3Ta14S24", "space_group": "P1", "property": "electric field gradients and quadrupole couplings", "method": {"name": "r²SCAN", "program": "dft", "known_error": "In our tests on 74 crystals, 83 quadrupole couplings of various elements lay typically 10% from the measured ones, and within 25% four times in five, though small ones can be far off."}, "notes": ["The gradients are for atoms at rest. Vzz is the tensor's principal value of largest size. A coupling is the size of eQVzz/h, for the isotope's tabulated quadrupole moment Q (Stone, IAEA, INDC(NDS)-0833, 2021). A site's number counts its element's sites in the structure's order.", "Spin–orbit coupling is left out, which can move the gradients at and beside Ta. In our tests it moved some heavy elements' by next to nothing, and Bi's in Bi₂Se₃ by over half."], "caution": "Some of these results are doubtful; see the notes after them.", "values": {"sites": {"Cu1": {"Vzz_1e21_V_per_m2": -3.37, "asymmetry": 0.57, "Vzz_axis": "towards a neighbouring S", "isotope": "63Cu", "quadrupole_coupling_size_MHz": 17.9, "highest_NQR_line_MHz": 9.45}, "Cu2": {"Vzz_1e21_V_per_m2": -3.03, "asymmetry": 0.6, "Vzz_axis": "towards a neighbouring S", "isotope": "63Cu", "quadrupole_coupling_size_MHz": 16.1, "highest_NQR_line_MHz": 8.54}, "Cu3": {"Vzz_1e21_V_per_m2": -2.82, "asymmetry": 0.12, "Vzz_axis": "towards a neighbouring S", "isotope": "63Cu", "quadrupole_coupling_size_MHz": 15.0, "highest_NQR_line_MHz": 7.51}, "Ta1": {"Vzz_1e21_V_per_m2": -8.71, "asymmetry": 0.9, "isotope": "181Ta", "quadrupole_coupling_size_MHz": 668, "highest_NQR_line_MHz": 131}, "Ta2": {"Vzz_1e21_V_per_m2": -10.1, "asymmetry": 0.05, "isotope": "181Ta", "quadrupole_coupling_size_MHz": 775, "highest_NQR_line_MHz": 166}, "Ta3": {"Vzz_1e21_V_per_m2": -12.9, "asymmetry": 0.22, "isotope": "181Ta", "quadrupole_coupling_size_MHz": 987, "highest_NQR_line_MHz": 211}, "Ta4": {"Vzz_1e21_V_per_m2": -11.3, "asymmetry": 0.57, "isotope": "181Ta", "quadrupole_coupling_size_MHz": 870, "highest_NQR_line_MHz": 180}, "Ta5": {"Vzz_1e21_V_per_m2": -13.7, "asymmetry": 0.26, "isotope": "181Ta", "quadrupole_coupling_size_MHz": 1050, "highest_NQR_line_MHz": 224}, "Ta6": {"Vzz_1e21_V_per_m2": -11.1, "asymmetry": 0.18, "isotope": "181Ta", "quadrupole_coupling_size_MHz": 850, "highest_NQR_line_MHz": 182}, "Ta7": {"Vzz_1e21_V_per_m2": -9.61, "asymmetry": 0.36, "isotope": "181Ta", "quadrupole_coupling_size_MHz": 737, "highest_NQR_line_MHz": 156}, "Ta8": {"Vzz_1e21_V_per_m2": -8.18, "asymmetry": 0.97, "isotope": "181Ta", "quadrupole_coupling_size_MHz": 627, "highest_NQR_line_MHz": 121}, "Ta9": {"Vzz_1e21_V_per_m2": 9.92, "asymmetry": 0.44, "isotope": "181Ta", "quadrupole_coupling_size_MHz": 761, "highest_NQR_line_MHz": 160}, "Ta10": {"Vzz_1e21_V_per_m2": 10.1, "asymmetry": 0.91, "isotope": "181Ta", "quadrupole_coupling_size_MHz": 777, "highest_NQR_line_MHz": 152}, "Ta11": {"Vzz_1e21_V_per_m2": -13.0, "asymmetry": 0.32, "isotope": "181Ta", "quadrupole_coupling_size_MHz": 994, "highest_NQR_line_MHz": 211}, "Ta12": {"Vzz_1e21_V_per_m2": -12.7, "asymmetry": 0.19, "isotope": "181Ta", "quadrupole_coupling_size_MHz": 974, "highest_NQR_line_MHz": 208}, "Ta13": {"Vzz_1e21_V_per_m2": -9.9, "asymmetry": 0.83, "isotope": "181Ta", "quadrupole_coupling_size_MHz": 759, "highest_NQR_line_MHz": 151}, "Ta14": {"Vzz_1e21_V_per_m2": 9.6, "asymmetry": 0.44, "isotope": "181Ta", "quadrupole_coupling_size_MHz": 736, "highest_NQR_line_MHz": 154}, "S1": {"Vzz_1e21_V_per_m2": 2.97, "asymmetry": 0.38, "isotope": "33S", "quadrupole_coupling_size_MHz": 4.99, "highest_NQR_line_MHz": 2.56}, "S2": {"Vzz_1e21_V_per_m2": -3.08, "asymmetry": 0.12, "isotope": "33S", "quadrupole_coupling_size_MHz": 5.17, "highest_NQR_line_MHz": 2.59}, "S3": {"Vzz_1e21_V_per_m2": 1.53, "asymmetry": 0.45, "isotope": "33S", "quadrupole_coupling_size_MHz": 2.56, "highest_NQR_line_MHz": 1.32}, "S4": {"Vzz_1e21_V_per_m2": 2.92, "asymmetry": 0.71, "isotope": "33S", "quadrupole_coupling_size_MHz": 4.9, "highest_NQR_line_MHz": 2.65}, "S5": {"Vzz_1e21_V_per_m2": 3.03, "asymmetry": 0.17, "isotope": "33S", "quadrupole_coupling_size_MHz": 5.08, "highest_NQR_line_MHz": 2.55}, "S6": {"Vzz_1e21_V_per_m2": -1.85, "asymmetry": 0.96, "isotope": "33S", "quadrupole_coupling_size_MHz": 3.11, "highest_NQR_line_MHz": 1.78}, "S7": {"Vzz_1e21_V_per_m2": 2.94, "asymmetry": 0.86, "isotope": "33S", "quadrupole_coupling_size_MHz": 4.94, "highest_NQR_line_MHz": 2.76}, "S8": {"Vzz_1e21_V_per_m2": 2.87, "asymmetry": 0.84, "isotope": "33S", "quadrupole_coupling_size_MHz": 4.82, "highest_NQR_line_MHz": 2.68}, "S9": {"Vzz_1e21_V_per_m2": 1.9, "asymmetry": 0.99, "isotope": "33S", "quadrupole_coupling_size_MHz": 3.19, "highest_NQR_line_MHz": 1.84}, "S10": {"Vzz_1e21_V_per_m2": 2.9, "asymmetry": 0.2, "isotope": "33S", "quadrupole_coupling_size_MHz": 4.86, "highest_NQR_line_MHz": 2.45}, "S11": {"Vzz_1e21_V_per_m2": -3.42, "asymmetry": 0.23, "isotope": "33S", "quadrupole_coupling_size_MHz": 5.73, "highest_NQR_line_MHz": 2.89}, "S12": {"Vzz_1e21_V_per_m2": 3.15, "asymmetry": 0.51, "isotope": "33S", "quadrupole_coupling_size_MHz": 5.28, "highest_NQR_line_MHz": 2.75}, "S13": {"Vzz_1e21_V_per_m2": -2.96, "asymmetry": 0.28, "isotope": "33S", "quadrupole_coupling_size_MHz": 4.97, "highest_NQR_line_MHz": 2.52}, "S14": {"Vzz_1e21_V_per_m2": 3.1, "asymmetry": 0.25, "isotope": "33S", "quadrupole_coupling_size_MHz": 5.2, "highest_NQR_line_MHz": 2.63}, "S15": {"Vzz_1e21_V_per_m2": 3.1, "asymmetry": 0.82, "isotope": "33S", "quadrupole_coupling_size_MHz": 5.2, "highest_NQR_line_MHz": 2.88}, "S16": {"Vzz_1e21_V_per_m2": -1.08, "asymmetry": 0.96, "isotope": "33S", "quadrupole_coupling_size_MHz": 1.82, "highest_NQR_line_MHz": 1.04}, "S17": {"Vzz_1e21_V_per_m2": -1.2, "asymmetry": 0.16, "isotope": "33S", "quadrupole_coupling_size_MHz": 2.02, "highest_NQR_line_MHz": 1.01}, "S18": {"Vzz_1e21_V_per_m2": -1.88, "asymmetry": 0.88, "isotope": "33S", "quadrupole_coupling_size_MHz": 3.16, "highest_NQR_line_MHz": 1.77}, "S19": {"Vzz_1e21_V_per_m2": 3.52, "asymmetry": 0.28, "isotope": "33S", "quadrupole_coupling_size_MHz": 5.91, "highest_NQR_line_MHz": 2.99}, "S20": {"Vzz_1e21_V_per_m2": 3.53, "asymmetry": 0.36, "isotope": "33S", "quadrupole_coupling_size_MHz": 5.92, "highest_NQR_line_MHz": 3.02}, "S21": {"Vzz_1e21_V_per_m2": -1.93, "asymmetry": 0.9, "isotope": "33S", "quadrupole_coupling_size_MHz": 3.23, "highest_NQR_line_MHz": 1.82}, "S22": {"Vzz_1e21_V_per_m2": -1.23, "asymmetry": 0.05, "isotope": "33S", "quadrupole_coupling_size_MHz": 2.06, "highest_NQR_line_MHz": 1.03}, "S23": {"Vzz_1e21_V_per_m2": -1.0, "asymmetry": 0.91, "isotope": "33S", "quadrupole_coupling_size_MHz": 1.68, "highest_NQR_line_MHz": 0.949}, "S24": {"Vzz_1e21_V_per_m2": -2.91, "asymmetry": 0.51, "isotope": "33S", "quadrupole_coupling_size_MHz": 4.88, "highest_NQR_line_MHz": 2.54}}}, "structure": {"cell": {"a": 6.664, "b": 8.798, "c": 12.966, "alpha": 92.33, "beta": 97.87, "gamma": 101.36}, "sites": [["Cu", "1a", 0, 0, 0], ["Cu", "1a", 0.1706, 0.6604, 0.0008], ["Cu", "1a", 0.5863, 0.4341, 0.9281], ["Ta", "1a", 0.0243, 0.4079, 0.7141], ["Ta", "1a", 0.0681, 0.0154, 0.2172], ["Ta", "1a", 0.1995, 0.0776, 0.7102], ["Ta", "1a", 0.228, 0.6876, 0.222], ["Ta", "1a", 0.3618, 0.7428, 0.7065], ["Ta", "1a", 0.3899, 0.3508, 0.2188], ["Ta", "1a", 0.5196, 0.4147, 0.7117], ["Ta", "1a", 0.561, 0.0198, 0.215], ["Ta", "1a", 0.6485, 0.0672, 0.4651], ["Ta", "1a", 0.6901, 0.0778, 0.7137], ["Ta", "1a", 0.7328, 0.6905, 0.2209], ["Ta", "1a", 0.8509, 0.7371, 0.7079], ["Ta", "1a", 0.8939, 0.3512, 0.2156], ["Ta", "1a", 0.9389, 0.3618, 0.4646], ["S", "1a", 0.0412, 0.6129, 0.5861], ["S", "1a", 0.0452, 0.8112, 0.3416], ["S", "1a", 0.1168, 0.6466, 0.8295], ["S", "1a", 0.1364, 0.4468, 0.0964], ["S", "1a", 0.203, 0.4739, 0.3437], ["S", "1a", 0.2089, 0.2855, 0.5882], ["S", "1a", 0.2757, 0.3073, 0.8353], ["S", "1a", 0.3116, 0.1212, 0.0936], ["S", "1a", 0.3777, 0.1435, 0.3411], ["S", "1a", 0.3837, 0.9554, 0.584], ["S", "1a", 0.4488, 0.9757, 0.8316], ["S", "1a", 0.4767, 0.7851, 0.0973], ["S", "1a", 0.5416, 0.6171, 0.5861], ["S", "1a", 0.5455, 0.8156, 0.3437], ["S", "1a", 0.6159, 0.6526, 0.8339], ["S", "1a", 0.6362, 0.4538, 0.0992], ["S", "1a", 0.7012, 0.2916, 0.5899], ["S", "1a", 0.7057, 0.4748, 0.3403], ["S", "1a", 0.7844, 0.3102, 0.8356], ["S", "1a", 0.8012, 0.1192, 0.094], ["S", "1a", 0.8811, 0.955, 0.5894], ["S", "1a", 0.8853, 0.1374, 0.3391], ["S", "1a", 0.9502, 0.9751, 0.8292], ["S", "1a", 0.9656, 0.7792, 0.0941]], "relaxed_in": "r²SCAN", "starting_structure": "a calculated one from the Materials Project"}, "ground_state": {"method": "r²SCAN", "program": "dft", "energy_above_hull_meV_per_atom": 0, "magnetic_order": "none"}, "notes_on_the_results": {"notes": ["By Löwdin's projections, Cu1's d orbitals hold 9.73 electrons, and dxy + dx²−y² − (dxz + dyz)/2 − dz² is +0.08, with z along the axis of Vzz; Cu2's d orbitals hold 9.74 electrons, and dxy + dx²−y² − (dxz + dyz)/2 − dz² is +0.08, with z along the axis of Vzz; Cu3's d orbitals hold 9.73 electrons, and dxy + dx²−y² − (dxz + dyz)/2 − dz² is +0.09, with z along the axis of Vzz. These counts move charge from anions to cations, so they compare only between sites with like neighbours, and to about 0.03 electron. A positive imbalance makes Vzz more positive, but uneven p orbitals, which aren't counted, often outweigh it.", "At Ta1, Ta2, Ta3, Ta4, Ta5, Ta6, Ta7, Ta8, Ta9, Ta10, Ta11, Ta12, Ta13, Ta14, S1, S2, S3, S4, S5, S6, S7, S8, S9, S10, S11, S12, S13, S14, S15, S16, S17, S18, S19, S20, S21, S22, S23 and S24, a coarser mesh of k-points may change the gradient by up to a quarter, or by 0.04 × 10²¹ V/m² where it is small.", "Where the asymmetry is near 1, Vzz's sign and axis say little."]}, "run_times": {"this_property": ["r²SCAN single point with electric field gradients, 2 runs (41 atoms): 2.9 min (140 k-points) and 3.0 min (100 k-points) on 16 vCPUs (Intel Xeon).", "r²SCAN single point (41 atoms, 140 k-points): 5.8 min on 16 vCPUs (Intel Xeon).", "Together these used 3.1 vCPU-hours."]}}